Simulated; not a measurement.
{"material": "amorphous Ti₀.₆Mg₀.₄O₁.₆ on 4H-SiC", "family": "amorphous insulators on GaN and silicon carbide", "design": {"channel": "4H-SiC", "host": "Ti", "guest": "Mg", "share": 0.4, "nitrogen": 0}, "what": "one periodic stack of amorphous Ti₀.₆Mg₀.₄O₁.₆ and 4H-SiC(0001), with two interfaces", "formula": "Mg16Ti24C120H24O76Si120", "method": "Quenched from the melt with the learned potential PET-MAD, and partly relaxed in r²SCAN with the channel's inner planes held. The barriers use this stack's line-up, HSE06 edges for the channel, and dielectric-dependent PBE0 edges for the vibrating glass. The channel is two mirrored halves, whose backs are capped with hydrogen and face each other across a gap.", "check_against_measurements": {"summary": "Barriers for holes were compared with 18 photoemission values from three groups, mostly of simple oxides on GaN. A change of insulator within one group's values was 0.63 eV off, against 1.03 eV for predicting no change, but among the metal oxides alone it was hardly better than predicting no change. Barriers for electrons failed the same check (1.6 eV off, no better than no change), and oxynitrides, the interface's own dipole and the other properties are unchecked.", "properties": {"barrier for holes": {"bar": "missed, with an error in a change of 0.63 eV, where 0.5 was allowed and predicting no change gives 1.03", "least_change_taken_as_resolved": "0.65 eV"}}, "failed": {"barrier for electrons": "an error in a change of 1.63 eV, against a bar of 0.50 and 1.60 for predicting no change"}}, "known_limit": "Against 12 measured cases on GaN and SiC, ten of this method's conduction edges were within about 0.8 eV, as often high as low. MgO's was about 3 eV too low, and that of an oxide of Al and Ti 1.5 eV too high. So a change in the barrier for electrons between insulators was no better than predicting none.", "caveats": ["By our own rule, a cell is partly crystallised if its cations' strongest Bragg peak is over half a perfect crystal's. Glassy ones have 0.15 to 0.4 of it, and some lie between.", "The hybrid's gaps of these glasses can miss those of real films by about 2 eV either way. Silica's is 9.9 eV against a measured 8.9 (Afanas'ev and Stesmans, 2000), and MgO's barriers on GaN are 2.3 eV for holes and 0.1 for electrons, against a measured 1.2 and 2.8 (Supardan and colleagues, 2019)."], "quench_ps": 13.8, "partly_crystallised": false, "strongest_bragg_peak_of_the_cations": 0.227, "barriers_ev": {"electrons": -0.18, "holes": 2.225}, "r2scan_gap_at_one_k_point_ev": 0.444, "largest_force_left_ev_angstrom": 0.109, "structure_from_learned_potential": {"lattice_angstrom": [[9.228, 5.328, 0.0], [-9.228, 5.328, 0.0], [0.0, 0.0, 45.219]], "sites_fractional": [["Si", 0.0025, 0.5033, 0.6071], ["Si", 0.1658, 0.8363, 0.6056], ["Si", 0.9974, 0.0007, 0.6085], ["Si", 0.165, 0.3337, 0.6085], ["Si", 0.3326, 0.6705, 0.607], ["Si", 0.331, 0.1683, 0.6052], ["Si", 0.4998, 0.5029, 0.6058], ["Si", 0.6639, 0.8377, 0.606], ["Si", 0.4965, 0.0014, 0.6055], ["Si", 0.6646, 0.3361, 0.6057], ["Si", 0.833, 0.6684, 0.607], ["Si", 0.8318, 0.1699, 0.6075], ["C", 0.1667, 0.6691, 0.5924], ["C", 0.3319, 0.002, 0.5915], ["C", 0.1645, 0.1673, 0.5925], ["C", 0.3323, 0.5028, 0.5934], ["C", 0.4974, 0.8355, 0.5919], ["C", 0.4986, 0.3358, 0.5917], ["C", 0.6666, 0.6703, 0.5925], ["C", 0.8317, 0.0028, 0.5928], ["C", 0.6644, 0.1683, 0.5925], ["C", 0.8339, 0.5015, 0.5927], ["C", 0.9985, 0.8347, 0.5928], ["C", 0.9993, 0.3357, 0.5929], ["Si", 0.1666, 0.6667, 0.5506], ["Si", 0.3329, 0.0003, 0.5501], ["Si", 0.1657, 0.1666, 0.551], ["Si", 0.3327, 0.5003, 0.5511], ["Si", 0.4994, 0.8335, 0.5504], ["Si", 0.4996, 0.3337, 0.5502], ["Si", 0.6669, 0.6675, 0.5507], ["Si", 0.8334, 0.0008, 0.5511], ["Si", 0.6666, 0.1669, 0.5507], ["Si", 0.8338, 0.5002, 0.5508], ["Si", 0.9996, 0.8338, 0.5509], ["Si", 0.9998, 0.3336, 0.5512], ["C", 0.1667, 0.5, 0.5365], ["C", 0.3333, 0.8333, 0.5365], ["C", 0.1667, 1.0, 0.5365], ["C", 0.3333, 0.3333, 0.5365], ["C", 0.5, 0.6667, 0.5365], ["C", 0.5, 0.1667, 0.5365], ["C", 0.6667, 0.5, 0.5365], ["C", 0.8333, 0.8333, 0.5365], ["C", 0.6667, 1.0, 0.5365], ["C", 0.8333, 0.3333, 0.5365], ["C", 0.0, 0.6667, 0.5365], ["C", 0.0, 0.1667, 0.5365], ["Si", 0.1667, 0.5, 0.4947], ["Si", 0.3333, 0.8333, 0.4947], ["Si", 0.1667, 1.0, 0.4947], ["Si", 0.3333, 0.3333, 0.4947], ["Si", 0.5, 0.6667, 0.4947], ["Si", 0.5, 0.1667, 0.4947], ["Si", 0.6667, 0.5, 0.4947], ["Si", 0.8333, 0.8333, 0.4947], ["Si", 0.6667, 1.0, 0.4947], ["Si", 0.8333, 0.3333, 0.4947], ["Si", 0.0, 0.6667, 0.4947], ["Si", 0.0, 0.1667, 0.4947], ["C", 0.1667, 0.6667, 0.4807], ["C", 0.3333, 0.0, 0.4807], ["C", 0.1667, 0.1667, 0.4807], ["C", 0.3333, 0.5, 0.4807], ["C", 0.5, 0.8333, 0.4807], ["C", 0.5, 0.3333, 0.4807], ["C", 0.6667, 0.6667, 0.4807], ["C", 0.8333, 0.0, 0.4807], ["C", 0.6667, 0.1667, 0.4807], ["C", 0.8333, 0.5, 0.4807], ["C", 0.0, 0.8333, 0.4807], ["C", 0.0, 0.3333, 0.4807], ["Si", 0.1667, 0.6667, 0.439], ["Si", 0.3333, 0.0, 0.439], ["Si", 0.1667, 0.1667, 0.439], ["Si", 0.3333, 0.5, 0.439], ["Si", 0.5, 0.8333, 0.439], ["Si", 0.5, 0.3333, 0.439], ["Si", 0.6667, 0.6667, 0.439], ["Si", 0.8333, 0.0, 0.439], ["Si", 0.6667, 0.1667, 0.439], ["Si", 0.8333, 0.5, 0.439], ["Si", 0.0, 0.8333, 0.439], ["Si", 0.0, 0.3333, 0.439], ["C", 1.0, 0.5, 0.4252], ["C", 0.1667, 0.8333, 0.4252], ["C", 0.0, 0.0, 0.4252], ["C", 0.1667, 0.3333, 0.4252], ["C", 0.3333, 0.6667, 0.4252], ["C", 0.3333, 0.1667, 0.4252], ["C", 0.5, 0.5, 0.4252], ["C", 0.6667, 0.8333, 0.4252], ["C", 0.5, 1.0, 0.4252], ["C", 0.6667, 0.3333, 0.4252], ["C", 0.8333, 0.6667, 0.4252], ["C", 0.8333, 0.1667, 0.4252], ["Si", 1.0, 0.5, 0.3833], ["Si", 0.1667, 0.8333, 0.3833], ["Si", 0.0, 0.0, 0.3833], ["Si", 0.1667, 0.3333, 0.3833], ["Si", 0.3333, 0.6667, 0.3833], ["Si", 0.3333, 0.1667, 0.3833], ["Si", 0.5, 0.5, 0.3833], ["Si", 0.6667, 0.8333, 0.3833], ["Si", 0.5, 1.0, 0.3833], ["Si", 0.6667, 0.3333, 0.3833], ["Si", 0.8333, 0.6667, 0.3833], ["Si", 0.8333, 0.1667, 0.3833], ["C", 0.1667, 0.6667, 0.3694], ["C", 0.3333, 0.0, 0.3694], ["C", 0.1667, 0.1667, 0.3694], ["C", 0.3333, 0.5, 0.3694], ["C", 0.5, 0.8333, 0.3694], ["C", 0.5, 0.3333, 0.3694], ["C", 0.6667, 0.6667, 0.3694], ["C", 0.8333, 0.0, 0.3694], ["C", 0.6667, 0.1667, 0.3694], ["C", 0.8333, 0.5, 0.3694], ["C", 0.0, 0.8333, 0.3694], ["C", 0.0, 0.3333, 0.3694], ["H", 0.1667, 0.6667, 0.3457], ["H", 0.3333, 0.0, 0.3457], ["H", 0.1667, 0.1667, 0.3457], ["H", 0.3333, 0.5, 0.3457], ["H", 0.5, 0.8333, 0.3457], ["H", 0.5, 0.3333, 0.3457], ["H", 0.6667, 0.6667, 0.3457], ["H", 0.8333, 0.0, 0.3457], ["H", 0.6667, 0.1667, 0.3457], ["H", 0.8333, 0.5, 0.3457], ["H", 0.0, 0.8333, 0.3457], ["H", 0.0, 0.3333, 0.3457], ["Si", 0.9963, 0.5019, 0.0004], ["Si", 0.1633, 0.8343, 0.0013], ["Si", 0.9982, 0.001, 0.0003], ["Si", 0.1663, 0.3375, 0.9999], ["Si", 0.3321, 0.6642, 0.0007], ["Si", 0.3309, 0.1688, 0.0003], ["Si", 0.5008, 0.5044, 0.0002], ["Si", 0.6682, 0.8339, 0.9993], ["Si", 0.4969, 0.9993, 0.0003], ["Si", 0.6679, 0.3374, 0.0008], ["Si", 0.8324, 0.6683, 0.0012], ["Si", 0.8324, 0.1666, 0.9991], ["C", 0.1657, 0.6675, 0.0139], ["C", 0.3311, 0.001, 0.0143], ["C", 0.1641, 0.1689, 0.0135], ["C", 0.3329, 0.4996, 0.0143], ["C", 0.5003, 0.8333, 0.0132], ["C", 0.4998, 0.3359, 0.0137], ["C", 0.6668, 0.6686, 0.0142], ["C", 0.832, 0.0007, 0.0137], ["C", 0.6655, 0.1676, 0.0132], ["C", 0.8322, 0.5026, 0.0148], ["C", 0.9981, 0.835, 0.0144], ["C", 0.9986, 0.3351, 0.0135], ["Si", 0.1666, 0.6667, 0.0558], ["Si", 0.333, 0.0002, 0.0558], ["Si", 0.166, 0.1671, 0.0556], ["Si", 0.3332, 0.4997, 0.0559], ["Si", 0.5004, 0.8334, 0.0554], ["Si", 0.5, 0.3339, 0.0556], ["Si", 0.6667, 0.6671, 0.0559], ["Si", 0.833, 0.0, 0.0555], ["Si", 0.6666, 0.1668, 0.0554], ["Si", 0.8331, 0.5004, 0.0562], ["Si", 0.9996, 0.8337, 0.0561], ["Si", 0.9998, 0.3335, 0.0554], ["C", 0.1667, 0.5, 0.0695], ["C", 0.3333, 0.8333, 0.0695], ["C", 0.1667, 1.0, 0.0695], ["C", 0.3333, 0.3333, 0.0695], ["C", 0.5, 0.6667, 0.0695], ["C", 0.5, 0.1667, 0.0695], ["C", 0.6667, 0.5, 0.0695], ["C", 0.8333, 0.8333, 0.0695], ["C", 0.6667, 1.0, 0.0695], ["C", 0.8333, 0.3333, 0.0695], ["C", 0.0, 0.6667, 0.0695], ["C", 0.0, 0.1667, 0.0695], ["Si", 0.1667, 0.5, 0.1114], ["Si", 0.3333, 0.8333, 0.1114], ["Si", 0.1667, 1.0, 0.1114], ["Si", 0.3333, 0.3333, 0.1114], ["Si", 0.5, 0.6667, 0.1114], ["Si", 0.5, 0.1667, 0.1114], ["Si", 0.6667, 0.5, 0.1114], ["Si", 0.8333, 0.8333, 0.1114], ["Si", 0.6667, 1.0, 0.1114], ["Si", 0.8333, 0.3333, 0.1114], ["Si", 0.0, 0.6667, 0.1114], ["Si", 0.0, 0.1667, 0.1114], ["C", 0.1667, 0.6667, 0.1253], ["C", 0.3333, 0.0, 0.1253], ["C", 0.1667, 0.1667, 0.1253], ["C", 0.3333, 0.5, 0.1253], ["C", 0.5, 0.8333, 0.1253], ["C", 0.5, 0.3333, 0.1253], ["C", 0.6667, 0.6667, 0.1253], ["C", 0.8333, 0.0, 0.1253], ["C", 0.6667, 0.1667, 0.1253], ["C", 0.8333, 0.5, 0.1253], ["C", 0.0, 0.8333, 0.1253], ["C", 0.0, 0.3333, 0.1253], ["Si", 0.1667, 0.6667, 0.1671], ["Si", 0.3333, 0.0, 0.1671], ["Si", 0.1667, 0.1667, 0.1671], ["Si", 0.3333, 0.5, 0.1671], ["Si", 0.5, 0.8333, 0.1671], ["Si", 0.5, 0.3333, 0.1671], ["Si", 0.6667, 0.6667, 0.1671], ["Si", 0.8333, 0.0, 0.1671], ["Si", 0.6667, 0.1667, 0.1671], ["Si", 0.8333, 0.5, 0.1671], ["Si", 0.0, 0.8333, 0.1671], ["Si", 0.0, 0.3333, 0.1671], ["C", 1.0, 0.5, 0.1808], ["C", 0.1667, 0.8333, 0.1808], ["C", 0.0, 0.0, 0.1808], ["C", 0.1667, 0.3333, 0.1808], ["C", 0.3333, 0.6667, 0.1808], ["C", 0.3333, 0.1667, 0.1808], ["C", 0.5, 0.5, 0.1808], ["C", 0.6667, 0.8333, 0.1808], ["C", 0.5, 1.0, 0.1808], ["C", 0.6667, 0.3333, 0.1808], ["C", 0.8333, 0.6667, 0.1808], ["C", 0.8333, 0.1667, 0.1808], ["Si", 1.0, 0.5, 0.2227], ["Si", 0.1667, 0.8333, 0.2227], ["Si", 0.0, 0.0, 0.2227], ["Si", 0.1667, 0.3333, 0.2227], ["Si", 0.3333, 0.6667, 0.2227], ["Si", 0.3333, 0.1667, 0.2227], ["Si", 0.5, 0.5, 0.2227], ["Si", 0.6667, 0.8333, 0.2227], ["Si", 0.5, 1.0, 0.2227], ["Si", 0.6667, 0.3333, 0.2227], ["Si", 0.8333, 0.6667, 0.2227], ["Si", 0.8333, 0.1667, 0.2227], ["C", 0.1667, 0.6667, 0.2367], ["C", 0.3333, 0.0, 0.2367], ["C", 0.1667, 0.1667, 0.2367], ["C", 0.3333, 0.5, 0.2367], ["C", 0.5, 0.8333, 0.2367], ["C", 0.5, 0.3333, 0.2367], ["C", 0.6667, 0.6667, 0.2367], ["C", 0.8333, 0.0, 0.2367], ["C", 0.6667, 0.1667, 0.2367], ["C", 0.8333, 0.5, 0.2367], ["C", 0.0, 0.8333, 0.2367], ["C", 0.0, 0.3333, 0.2367], ["H", 0.1667, 0.6667, 0.2603], ["H", 0.3333, 0.0, 0.2603], ["H", 0.1667, 0.1667, 0.2603], ["H", 0.3333, 0.5, 0.2603], ["H", 0.5, 0.8333, 0.2603], ["H", 0.5, 0.3333, 0.2603], ["H", 0.6667, 0.6667, 0.2603], ["H", 0.8333, 0.0, 0.2603], ["H", 0.6667, 0.1667, 0.2603], ["H", 0.8333, 0.5, 0.2603], ["H", 0.0, 0.8333, 0.2603], ["H", 0.0, 0.3333, 0.2603], ["O", 0.8256, 0.1733, 0.6436], ["O", 0.3044, 0.0232, 0.7486], ["O", 0.8581, 0.4647, 0.7481], ["O", 0.1574, 0.327, 0.6436], ["O", 0.507, 0.5288, 0.9641], ["O", 0.0215, 0.8344, 0.7439], ["Ti", 0.2674, 0.4323, 0.7217], ["Mg", 0.9868, 0.3373, 0.9408], ["O", 0.523, 0.2888, 0.7418], ["Ti", 0.3062, 0.9926, 0.6686], ["O", 0.6374, 0.0124, 0.6924], ["O", 0.8353, 0.6695, 0.9643], ["Mg", 0.1822, 0.1817, 0.9373], ["O", 0.6517, 0.4783, 0.6893], ["O", 0.3269, 0.656, 0.9646], ["O", 0.7695, 0.3114, 0.6986], ["O", 0.9675, 0.3616, 0.8601], ["Mg", 0.32, 0.817, 0.9465], ["O", 0.279, 0.4493, 0.8334], ["Ti", 0.6915, 0.8954, 0.8506], ["Ti", 0.2617, 0.2794, 0.8371], ["O", 0.8328, 0.8332, 0.849], ["O", 0.5082, 0.499, 0.6423], ["Mg", 0.8174, 0.4, 0.8311], ["Ti", 0.6914, 0.4273, 0.7278], ["Ti", 0.2947, 0.994, 0.8924], ["O", 0.144, 0.9909, 0.9175], ["Ti", 0.342, 0.1722, 0.7248], ["O", 0.6425, 0.829, 0.6423], ["O", 0.0038, 0.189, 0.9146], ["Mg", 0.3448, 0.7006, 0.8818], ["O", 0.999, 0.995, 0.9635], ["O", 0.0982, 0.8686, 0.8656], ["O", 0.5393, 0.7184, 0.6926], ["O", 0.9423, 0.0447, 0.7845], ["O", 0.6172, 0.2579, 0.821], ["O", 0.3439, 0.168, 0.6417], ["O", 0.3559, 0.3494, 0.6942], ["O", 0.8338, 0.8178, 0.9159], ["Ti", 0.4774, 0.345, 0.668], ["Ti", 0.9058, 0.7458, 0.8743], ["Mg", 0.6814, 0.6857, 0.6649], ["O", 0.1799, 0.8482, 0.6419], ["O", 0.9757, 0.4949, 0.9644], ["O", 0.667, 0.5129, 0.9172], ["Ti", 0.0083, 0.8371, 0.9379], ["O", 0.2712, 0.1655, 0.8079], ["Mg", 0.4877, 0.3577, 0.8947], ["O", 0.2248, 0.2398, 0.7396], ["O", 0.7746, 0.0461, 0.8784], ["O", 0.3228, 0.8523, 0.9052], ["O", 0.8641, 0.3909, 0.9142], ["O", 0.0139, 0.5227, 0.6438], ["Mg", 0.0096, 0.981, 0.8193], ["Ti", 0.9573, 0.1956, 0.8757], ["O", 0.3615, 0.0068, 0.854], ["O", 0.1954, 0.5374, 0.9102], ["Ti", 0.9935, 0.8204, 0.7048], ["Ti", 0.2077, 0.8393, 0.8329], ["O", 0.1704, 0.3486, 0.963], ["Mg", 0.8403, 0.0069, 0.9375], ["O", 0.4821, 0.9947, 0.9642], ["O", 0.3397, 0.9465, 0.803], ["O", 0.8248, 0.659, 0.6428], ["O", 0.9758, 0.6797, 0.9141], ["O", 0.4235, 0.5622, 0.7384], ["O", 0.1752, 0.9948, 0.6949], ["Mg", 0.5003, 0.1714, 0.947], ["O", 0.4417, 0.1601, 0.9071], ["Ti", 0.7556, 0.9955, 0.7787], ["O", 0.1089, 0.3978, 0.7503], ["Ti", 0.7848, 0.1611, 0.7137], ["O", 0.84, 0.162, 0.9633], ["O", 0.9774, 0.4585, 0.8026], ["O", 0.1895, 0.6734, 0.8514], ["Ti", 0.6279, 0.6962, 0.7296], ["O", 0.3331, 0.6856, 0.6437], ["O", 0.0704, 0.8393, 0.8071], ["Mg", 0.8354, 0.5024, 0.6658], ["O", 0.6842, 0.977, 0.8158], ["O", 0.9532, 0.1679, 0.7065], ["O", 0.6631, 0.8341, 0.7566], ["O", 0.6841, 0.832, 0.9627], ["O", 0.6879, 0.5825, 0.7452], ["Ti", 0.0258, 0.5033, 0.7638], ["O", 0.7863, 0.1465, 0.7547], ["Ti", 0.8184, 0.4929, 0.9369], ["Ti", 0.1703, 0.6464, 0.6725], ["O", 0.415, 0.2836, 0.8551], ["O", 0.0666, 0.1474, 0.8508], ["O", 0.3305, 0.8378, 0.6863], ["O", 0.1965, 0.5321, 0.6965], ["O", 0.4921, 0.0003, 0.6423], ["Ti", 0.509, 0.8402, 0.6711], ["O", 0.0129, 0.6669, 0.6917], ["O", 0.4557, 0.1641, 0.6884], ["O", 0.4961, 0.6583, 0.9164], ["O", 0.8072, 0.7842, 0.7021], ["O", 0.8695, 0.5766, 0.8599], ["Ti", 0.4312, 0.1439, 0.8219], ["O", 0.6606, 0.3375, 0.6422], ["O", 0.332, 0.174, 0.9646], ["O", 0.1514, 0.8282, 0.9646], ["O", 0.1678, 0.6969, 0.7657], ["O", 0.5223, 0.7704, 0.8613], ["Mg", 0.9958, 0.1661, 0.663], ["Ti", 0.3193, 0.507, 0.9331], ["Mg", 0.127, 0.489, 0.8299], ["O", 0.3262, 0.3601, 0.9153], ["Mg", 0.0274, 0.1832, 0.7497], ["O", 0.6723, 0.3443, 0.964], ["Ti", 0.6471, 0.667, 0.9355], ["Mg", 0.0196, 0.5403, 0.8859], ["O", 0.9892, 0.0008, 0.6437], ["Ti", 0.1717, 0.8662, 0.7691], ["Mg", 0.6522, 0.1719, 0.6632]]}, "structure_after_r2scan": {"lattice_angstrom": [[9.228, 5.328, 0.0], [-9.228, 5.328, 0.0], [0.0, 0.0, 45.219]], "sites_fractional": [["Si", 0.0047, 0.5012, 0.6065], ["Si", 0.1669, 0.8344, 0.6049], ["Si", 0.9986, 0.9984, 0.6079], ["Si", 0.1661, 0.3311, 0.6079], ["Si", 0.3342, 0.6674, 0.6062], ["Si", 0.3325, 0.1659, 0.6049], ["Si", 0.5012, 0.4996, 0.6055], ["Si", 0.6654, 0.8351, 0.6053], ["Si", 0.4981, 0.9986, 0.6051], ["Si", 0.6662, 0.3334, 0.6053], ["Si", 0.8351, 0.6661, 0.6064], ["Si", 0.8335, 0.1677, 0.6069], ["C", 0.1684, 0.6675, 0.5922], ["C", 0.3335, 0.0001, 0.5914], ["C", 0.1662, 0.1653, 0.5924], ["C", 0.3339, 0.5002, 0.5932], ["C", 0.4987, 0.8333, 0.5917], ["C", 0.5001, 0.3334, 0.5916], ["C", 0.6678, 0.6678, 0.5925], ["C", 0.8329, 0.0006, 0.5925], ["C", 0.6656, 0.1661, 0.5924], ["C", 0.8354, 0.4992, 0.5926], ["C", 0.9998, 0.8328, 0.5925], ["C", 0.0007, 0.3338, 0.5926], ["Si", 0.1668, 0.6664, 0.5504], ["Si", 0.3332, 0.0, 0.55], ["Si", 0.1662, 0.1662, 0.5509], ["Si", 0.3331, 0.4997, 0.5509], ["Si", 0.4996, 0.8332, 0.5502], ["Si", 0.4998, 0.3333, 0.5501], ["Si", 0.667, 0.667, 0.5506], ["Si", 0.8335, 0.0003, 0.5508], ["Si", 0.6667, 0.1665, 0.5505], ["Si", 0.834, 0.4997, 0.5506], ["Si", 0.9998, 0.8335, 0.5507], ["Si", 0.0, 0.3332, 0.5509], ["C", 0.1667, 0.5, 0.5365], ["C", 0.3333, 0.8333, 0.5365], ["C", 0.1667, 1.0, 0.5365], ["C", 0.3333, 0.3333, 0.5365], ["C", 0.5, 0.6667, 0.5365], ["C", 0.5, 0.1667, 0.5365], ["C", 0.6667, 0.5, 0.5365], ["C", 0.8333, 0.8333, 0.5365], ["C", 0.6667, 1.0, 0.5365], ["C", 0.8333, 0.3333, 0.5365], ["C", 0.0, 0.6667, 0.5365], ["C", 0.0, 0.1667, 0.5365], ["Si", 0.1667, 0.5, 0.4947], ["Si", 0.3333, 0.8333, 0.4947], ["Si", 0.1667, 1.0, 0.4947], ["Si", 0.3333, 0.3333, 0.4947], ["Si", 0.5, 0.6667, 0.4947], ["Si", 0.5, 0.1667, 0.4947], ["Si", 0.6667, 0.5, 0.4947], ["Si", 0.8333, 0.8333, 0.4947], ["Si", 0.6667, 1.0, 0.4947], ["Si", 0.8333, 0.3333, 0.4947], ["Si", 0.0, 0.6667, 0.4947], ["Si", 0.0, 0.1667, 0.4947], ["C", 0.1667, 0.6667, 0.4807], ["C", 0.3333, 0.0, 0.4807], ["C", 0.1667, 0.1667, 0.4807], ["C", 0.3333, 0.5, 0.4807], ["C", 0.5, 0.8333, 0.4807], ["C", 0.5, 0.3333, 0.4807], ["C", 0.6667, 0.6667, 0.4807], ["C", 0.8333, 0.0, 0.4807], ["C", 0.6667, 0.1667, 0.4807], ["C", 0.8333, 0.5, 0.4807], ["C", 0.0, 0.8333, 0.4807], ["C", 0.0, 0.3333, 0.4807], ["Si", 0.1667, 0.6667, 0.439], ["Si", 0.3333, 0.0, 0.439], ["Si", 0.1667, 0.1667, 0.439], ["Si", 0.3333, 0.5, 0.439], ["Si", 0.5, 0.8333, 0.439], ["Si", 0.5, 0.3333, 0.439], ["Si", 0.6667, 0.6667, 0.439], ["Si", 0.8333, 0.0, 0.439], ["Si", 0.6667, 0.1667, 0.439], ["Si", 0.8333, 0.5, 0.439], ["Si", 0.0, 0.8333, 0.439], ["Si", 0.0, 0.3333, 0.439], ["C", 1.0, 0.5, 0.4252], ["C", 0.1667, 0.8333, 0.4252], ["C", 0.0, 0.0, 0.4252], ["C", 0.1667, 0.3333, 0.4252], ["C", 0.3333, 0.6667, 0.4252], ["C", 0.3333, 0.1667, 0.4252], ["C", 0.5, 0.5, 0.4252], ["C", 0.6667, 0.8333, 0.4252], ["C", 0.5, 1.0, 0.4252], ["C", 0.6667, 0.3333, 0.4252], ["C", 0.8333, 0.6667, 0.4252], ["C", 0.8333, 0.1667, 0.4252], ["Si", 1.0, 0.5, 0.3833], ["Si", 0.1667, 0.8333, 0.3833], ["Si", 0.0, 0.0, 0.3833], ["Si", 0.1667, 0.3333, 0.3833], ["Si", 0.3333, 0.6667, 0.3833], ["Si", 0.3333, 0.1667, 0.3833], ["Si", 0.5, 0.5, 0.3833], ["Si", 0.6667, 0.8333, 0.3833], ["Si", 0.5, 1.0, 0.3833], ["Si", 0.6667, 0.3333, 0.3833], ["Si", 0.8333, 0.6667, 0.3833], ["Si", 0.8333, 0.1667, 0.3833], ["C", 0.1667, 0.6667, 0.3694], ["C", 0.3333, 0.0, 0.3694], ["C", 0.1667, 0.1667, 0.3694], ["C", 0.3333, 0.5, 0.3694], ["C", 0.5, 0.8333, 0.3694], ["C", 0.5, 0.3333, 0.3694], ["C", 0.6667, 0.6667, 0.3694], ["C", 0.8333, 0.0, 0.3694], ["C", 0.6667, 0.1667, 0.3694], ["C", 0.8333, 0.5, 0.3694], ["C", 0.0, 0.8333, 0.3694], ["C", 0.0, 0.3333, 0.3694], ["H", 0.1667, 0.6667, 0.3457], ["H", 0.3333, 0.0, 0.3457], ["H", 0.1667, 0.1667, 0.3457], ["H", 0.3333, 0.5, 0.3457], ["H", 0.5, 0.8333, 0.3457], ["H", 0.5, 0.3333, 0.3457], ["H", 0.6667, 0.6667, 0.3457], ["H", 0.8333, 0.0, 0.3457], ["H", 0.6667, 0.1667, 0.3457], ["H", 0.8333, 0.5, 0.3457], ["H", 0.0, 0.8333, 0.3457], ["H", 0.0, 0.3333, 0.3457], ["Si", 0.997, 0.5001, 0.0001], ["Si", 0.1635, 0.8325, 0.0012], ["Si", 0.9994, 0.9995, 0.0003], ["Si", 0.1672, 0.3356, 0.9998], ["Si", 0.3327, 0.6623, 0.0005], ["Si", 0.3316, 0.167, 0.0002], ["Si", 0.5011, 0.5024, 0.0001], ["Si", 0.6684, 0.8324, 0.9991], ["Si", 0.4976, 0.9973, 0.0001], ["Si", 0.6685, 0.3356, 0.0005], ["Si", 0.8326, 0.6661, 0.001], ["Si", 0.8331, 0.1649, 0.9988], ["C", 0.1661, 0.6659, 0.0137], ["C", 0.3316, 0.9995, 0.0142], ["C", 0.165, 0.1674, 0.0135], ["C", 0.3335, 0.4982, 0.0143], ["C", 0.5006, 0.8317, 0.0132], ["C", 0.5005, 0.3344, 0.0134], ["C", 0.6672, 0.667, 0.0141], ["C", 0.8328, 0.9993, 0.0135], ["C", 0.6663, 0.1661, 0.013], ["C", 0.8328, 0.5008, 0.0145], ["C", 0.9983, 0.8332, 0.0143], ["C", 0.9993, 0.3336, 0.0132], ["Si", 0.1666, 0.6664, 0.0556], ["Si", 0.3329, 0.9998, 0.0557], ["Si", 0.1662, 0.1669, 0.0555], ["Si", 0.3332, 0.4994, 0.0559], ["Si", 0.5003, 0.833, 0.0554], ["Si", 0.5002, 0.3337, 0.0555], ["Si", 0.6667, 0.6667, 0.0558], ["Si", 0.8331, 0.9998, 0.0554], ["Si", 0.6666, 0.1665, 0.0553], ["Si", 0.833, 0.5, 0.056], ["Si", 0.9995, 0.8334, 0.056], ["Si", 0.9998, 0.3332, 0.0553], ["C", 0.1667, 0.5, 0.0695], ["C", 0.3333, 0.8333, 0.0695], ["C", 0.1667, 1.0, 0.0695], ["C", 0.3333, 0.3333, 0.0695], ["C", 0.5, 0.6667, 0.0695], ["C", 0.5, 0.1667, 0.0695], ["C", 0.6667, 0.5, 0.0695], ["C", 0.8333, 0.8333, 0.0695], ["C", 0.6667, 1.0, 0.0695], ["C", 0.8333, 0.3333, 0.0695], ["C", 0.0, 0.6667, 0.0695], ["C", 0.0, 0.1667, 0.0695], ["Si", 0.1667, 0.5, 0.1114], ["Si", 0.3333, 0.8333, 0.1114], ["Si", 0.1667, 1.0, 0.1114], ["Si", 0.3333, 0.3333, 0.1114], ["Si", 0.5, 0.6667, 0.1114], ["Si", 0.5, 0.1667, 0.1114], ["Si", 0.6667, 0.5, 0.1114], ["Si", 0.8333, 0.8333, 0.1114], ["Si", 0.6667, 1.0, 0.1114], ["Si", 0.8333, 0.3333, 0.1114], ["Si", 0.0, 0.6667, 0.1114], ["Si", 0.0, 0.1667, 0.1114], ["C", 0.1667, 0.6667, 0.1253], ["C", 0.3333, 0.0, 0.1253], ["C", 0.1667, 0.1667, 0.1253], ["C", 0.3333, 0.5, 0.1253], ["C", 0.5, 0.8333, 0.1253], ["C", 0.5, 0.3333, 0.1253], ["C", 0.6667, 0.6667, 0.1253], ["C", 0.8333, 0.0, 0.1253], ["C", 0.6667, 0.1667, 0.1253], ["C", 0.8333, 0.5, 0.1253], ["C", 0.0, 0.8333, 0.1253], ["C", 0.0, 0.3333, 0.1253], ["Si", 0.1667, 0.6667, 0.1671], ["Si", 0.3333, 0.0, 0.1671], ["Si", 0.1667, 0.1667, 0.1671], ["Si", 0.3333, 0.5, 0.1671], ["Si", 0.5, 0.8333, 0.1671], ["Si", 0.5, 0.3333, 0.1671], ["Si", 0.6667, 0.6667, 0.1671], ["Si", 0.8333, 0.0, 0.1671], ["Si", 0.6667, 0.1667, 0.1671], ["Si", 0.8333, 0.5, 0.1671], ["Si", 0.0, 0.8333, 0.1671], ["Si", 0.0, 0.3333, 0.1671], ["C", 1.0, 0.5, 0.1808], ["C", 0.1667, 0.8333, 0.1808], ["C", 0.0, 0.0, 0.1808], ["C", 0.1667, 0.3333, 0.1808], ["C", 0.3333, 0.6667, 0.1808], ["C", 0.3333, 0.1667, 0.1808], ["C", 0.5, 0.5, 0.1808], ["C", 0.6667, 0.8333, 0.1808], ["C", 0.5, 1.0, 0.1808], ["C", 0.6667, 0.3333, 0.1808], ["C", 0.8333, 0.6667, 0.1808], ["C", 0.8333, 0.1667, 0.1808], ["Si", 1.0, 0.5, 0.2227], ["Si", 0.1667, 0.8333, 0.2227], ["Si", 0.0, 0.0, 0.2227], ["Si", 0.1667, 0.3333, 0.2227], ["Si", 0.3333, 0.6667, 0.2227], ["Si", 0.3333, 0.1667, 0.2227], ["Si", 0.5, 0.5, 0.2227], ["Si", 0.6667, 0.8333, 0.2227], ["Si", 0.5, 1.0, 0.2227], ["Si", 0.6667, 0.3333, 0.2227], ["Si", 0.8333, 0.6667, 0.2227], ["Si", 0.8333, 0.1667, 0.2227], ["C", 0.1667, 0.6667, 0.2367], ["C", 0.3333, 0.0, 0.2367], ["C", 0.1667, 0.1667, 0.2367], ["C", 0.3333, 0.5, 0.2367], ["C", 0.5, 0.8333, 0.2367], ["C", 0.5, 0.3333, 0.2367], ["C", 0.6667, 0.6667, 0.2367], ["C", 0.8333, 0.0, 0.2367], ["C", 0.6667, 0.1667, 0.2367], ["C", 0.8333, 0.5, 0.2367], ["C", 0.0, 0.8333, 0.2367], ["C", 0.0, 0.3333, 0.2367], ["H", 0.1667, 0.6667, 0.2603], ["H", 0.3333, 0.0, 0.2603], ["H", 0.1667, 0.1667, 0.2603], ["H", 0.3333, 0.5, 0.2603], ["H", 0.5, 0.8333, 0.2603], ["H", 0.5, 0.3333, 0.2603], ["H", 0.6667, 0.6667, 0.2603], ["H", 0.8333, 0.0, 0.2603], ["H", 0.6667, 0.1667, 0.2603], ["H", 0.8333, 0.5, 0.2603], ["H", 0.0, 0.8333, 0.2603], ["H", 0.0, 0.3333, 0.2603], ["O", 0.8279, 0.1699, 0.643], ["O", 0.3187, 0.0088, 0.7476], ["O", 0.872, 0.4511, 0.7475], ["O", 0.1593, 0.3244, 0.643], ["O", 0.5069, 0.5242, 0.9638], ["O", 0.0327, 0.8239, 0.7445], ["Ti", 0.2773, 0.4201, 0.7207], ["Mg", 0.9909, 0.3333, 0.9405], ["O", 0.5332, 0.2807, 0.7409], ["Ti", 0.3124, 0.9835, 0.6677], ["O", 0.6425, 0.0044, 0.6919], ["O", 0.8354, 0.6657, 0.9639], ["Mg", 0.1839, 0.1762, 0.9376], ["O", 0.6595, 0.4715, 0.6899], ["O", 0.3277, 0.6528, 0.9644], ["O", 0.7756, 0.3018, 0.6983], ["O", 0.9853, 0.3521, 0.8599], ["Mg", 0.3199, 0.8138, 0.9472], ["O", 0.2906, 0.4317, 0.829], ["Ti", 0.6995, 0.8807, 0.8505], ["Ti", 0.2756, 0.265, 0.835], ["O", 0.8382, 0.8149, 0.8488], ["O", 0.513, 0.4927, 0.6422], ["Mg", 0.8336, 0.3875, 0.8309], ["Ti", 0.703, 0.4187, 0.7274], ["Ti", 0.2985, 0.987, 0.8929], ["O", 0.1447, 0.9855, 0.9167], ["Ti", 0.3519, 0.1606, 0.7243], ["O", 0.6442, 0.8245, 0.6417], ["O", 0.0095, 0.1823, 0.9145], ["Mg", 0.3565, 0.6975, 0.8836], ["O", 0.0022, 0.9939, 0.9633], ["O", 0.1047, 0.8544, 0.8658], ["O", 0.549, 0.7113, 0.6922], ["O", 0.9519, 0.0288, 0.7834], ["O", 0.6345, 0.2436, 0.8211], ["O", 0.3491, 0.1643, 0.6415], ["O", 0.3606, 0.3389, 0.6933], ["O", 0.8352, 0.8169, 0.917], ["Ti", 0.4848, 0.3376, 0.667], ["Ti", 0.915, 0.7295, 0.8743], ["Mg", 0.6898, 0.6855, 0.6641], ["O", 0.1826, 0.8455, 0.6414], ["O", 0.9777, 0.4919, 0.9639], ["O", 0.6728, 0.5118, 0.9162], ["Ti", 0.0083, 0.8349, 0.938], ["O", 0.3003, 0.1613, 0.8058], ["Mg", 0.491, 0.3511, 0.8947], ["O", 0.2308, 0.2241, 0.7384], ["O", 0.7885, 0.0406, 0.8759], ["O", 0.3274, 0.8461, 0.9058], ["O", 0.8685, 0.3874, 0.9136], ["O", 0.0191, 0.5191, 0.6433], ["Mg", 0.0053, 0.9588, 0.8193], ["Ti", 0.9727, 0.1848, 0.8749], ["O", 0.3675, 0.9985, 0.8548], ["O", 0.1999, 0.5293, 0.9103], ["Ti", 0.0036, 0.8109, 0.7051], ["Ti", 0.2211, 0.8301, 0.8329], ["O", 0.1725, 0.3445, 0.9628], ["Mg", 0.8428, 0.0036, 0.9382], ["O", 0.483, 0.9917, 0.9641], ["O", 0.3567, 0.9333, 0.8042], ["O", 0.8289, 0.6551, 0.6423], ["O", 0.9772, 0.6752, 0.9139], ["O", 0.4364, 0.5461, 0.7375], ["O", 0.1824, 0.9848, 0.6951], ["Mg", 0.5011, 0.1681, 0.9474], ["O", 0.4454, 0.1538, 0.9072], ["Ti", 0.7657, 0.9809, 0.7779], ["O", 0.1189, 0.3858, 0.7496], ["Ti", 0.789, 0.1507, 0.7136], ["O", 0.8422, 0.1603, 0.9629], ["O", 0.9933, 0.4478, 0.8027], ["O", 0.2042, 0.6636, 0.8516], ["Ti", 0.6384, 0.6821, 0.7286], ["O", 0.3366, 0.6797, 0.6431], ["O", 0.086, 0.8341, 0.8073], ["Mg", 0.8414, 0.5002, 0.6649], ["O", 0.6941, 0.9564, 0.8153], ["O", 0.9562, 0.1578, 0.7057], ["O", 0.6757, 0.8241, 0.7548], ["O", 0.6841, 0.8292, 0.9626], ["O", 0.7054, 0.5754, 0.7452], ["Ti", 0.0386, 0.4918, 0.7638], ["O", 0.797, 0.134, 0.7548], ["Ti", 0.8228, 0.489, 0.9367], ["Ti", 0.1778, 0.6354, 0.6719], ["O", 0.4279, 0.2754, 0.8547], ["O", 0.0804, 0.1338, 0.8496], ["O", 0.3342, 0.8276, 0.6858], ["O", 0.2076, 0.5221, 0.6959], ["O", 0.4938, 0.9948, 0.6422], ["Ti", 0.5134, 0.8314, 0.6708], ["O", 0.0198, 0.6579, 0.6916], ["O", 0.4629, 0.1556, 0.6879], ["O", 0.4996, 0.6537, 0.9161], ["O", 0.8178, 0.7753, 0.7016], ["O", 0.8846, 0.5644, 0.8588], ["Ti", 0.4479, 0.1331, 0.8222], ["O", 0.6627, 0.3325, 0.6422], ["O", 0.3331, 0.1706, 0.9644], ["O", 0.1518, 0.8255, 0.9644], ["O", 0.18, 0.6867, 0.7651], ["O", 0.5275, 0.7604, 0.861], ["Mg", 0.9981, 0.1627, 0.662], ["Ti", 0.3245, 0.501, 0.9338], ["Mg", 0.145, 0.4814, 0.8298], ["O", 0.3288, 0.3546, 0.915], ["Mg", 0.0338, 0.1706, 0.7484], ["O", 0.6735, 0.3418, 0.9635], ["Ti", 0.6515, 0.6646, 0.9358], ["Mg", 0.0302, 0.5293, 0.8856], ["O", 0.991, 0.9971, 0.6431], ["Ti", 0.1844, 0.8566, 0.7686], ["Mg", 0.6568, 0.1658, 0.663]]}, "definitions": "The barrier for holes is the channel's valence edge less the insulator's, and that for electrons is the insulator's conduction edge less the channel's. By our own rule, the glass's valence edge passes over one filled level for every 20 anions, which in oxides usually puts it 0.2 to 0.7 eV under the highest, and with nitrogen can put it further. Its conduction edge passes over up to as many empty levels that are spread over fewer than ten atoms.", "run_times": ["r²SCAN and HSE06 on the channel's crystal (8 atoms): 8 s on 16 vCPUs (Intel Xeon).", "melt, quench and vibrations of the glass with PET-MAD, 6 runs (112 atoms): 1,407 to 3,600 s each on 4 vCPUs (AMD EPYC, Intel Xeon).", "r²SCAN relaxation of the glass in the DFT code, 6 runs (112 atoms): 219 to 742 s each on 16 vCPUs (AMD EPYC, Intel Xeon).", "levels of the glass in the DFT code, once with HSE06 and twice with dielectric-dependent PBE0, 6 runs (112 atoms): 302 to 437 s each on 16 vCPUs (AMD EPYC).", "melt and quench of the insulator on the channel with PET-MAD, 10 runs (284 atoms): 1,394 to 3,606 s each on 16 vCPUs (AMD EPYC).", "r²SCAN relaxation of the stack in the DFT code, 10 runs (380 atoms): 196 to 665 s each on 16 vCPUs (AMD EPYC, Intel Xeon)."]}